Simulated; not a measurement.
{"material": "amorphous Y₀.₇Sr₀.₃O₁.₃₅ on 4H-SiC", "family": "amorphous insulators on GaN and silicon carbide", "design": {"channel": "4H-SiC", "host": "Y", "guest": "Sr", "share": 0.3, "nitrogen": 0}, "what": "one periodic stack of amorphous Y₀.₇Sr₀.₃O₁.₃₅ and 4H-SiC(0001), with two interfaces", "formula": "Sr12Y28C120H24O66Si120", "method": "Quenched from the melt with the learned potential PET-MAD, and partly relaxed in r²SCAN with the channel's inner planes held. The barriers use this stack's line-up, HSE06 edges for the channel, and dielectric-dependent PBE0 edges for the vibrating glass. The channel is two mirrored halves, whose backs are capped with hydrogen and face each other across a gap.", "check_against_measurements": {"summary": "Barriers for holes were compared with 18 photoemission values from three groups, mostly of simple oxides on GaN. A change of insulator within one group's values was 0.63 eV off, against 1.03 eV for predicting no change, but among the metal oxides alone it was hardly better than predicting no change. Barriers for electrons failed the same check (1.6 eV off, no better than no change), and oxynitrides, the interface's own dipole and the other properties are unchecked.", "properties": {"barrier for holes": {"bar": "missed, with an error in a change of 0.63 eV, where 0.5 was allowed and predicting no change gives 1.03", "least_change_taken_as_resolved": "0.65 eV"}}, "failed": {"barrier for electrons": "an error in a change of 1.63 eV, against a bar of 0.50 and 1.60 for predicting no change"}}, "known_limit": "Against 12 measured cases on GaN and SiC, ten of this method's conduction edges were within about 0.8 eV, as often high as low. MgO's was about 3 eV too low, and that of an oxide of Al and Ti 1.5 eV too high. So a change in the barrier for electrons between insulators was no better than predicting none.", "caveats": ["By our own rule, a cell is partly crystallised if its cations' strongest Bragg peak is over half a perfect crystal's. Glassy ones have 0.15 to 0.4 of it, and some lie between.", "The hybrid's gaps of these glasses can miss those of real films by about 2 eV either way. Silica's is 9.9 eV against a measured 8.9 (Afanas'ev and Stesmans, 2000), and MgO's barriers on GaN are 2.3 eV for holes and 0.1 for electrons, against a measured 1.2 and 2.8 (Supardan and colleagues, 2019)."], "quench_ps": 13.8, "partly_crystallised": false, "strongest_bragg_peak_of_the_cations": 0.272, "barriers_ev": {"electrons": -0.482, "holes": 2.711}, "r2scan_gap_at_one_k_point_ev": 1.247, "largest_force_left_ev_angstrom": 0.29, "structure_from_learned_potential": {"lattice_angstrom": [[9.228, 5.328, 0.0], [-9.228, 5.328, 0.0], [0.0, 0.0, 48.067]], "sites_fractional": [["Si", 0.9969, 0.5028, 0.5709], ["Si", 0.1663, 0.8357, 0.5619], ["Si", 0.0026, 0.0069, 0.5706], ["Si", 0.1685, 0.3419, 0.5717], ["Si", 0.3291, 0.6668, 0.5693], ["Si", 0.334, 0.174, 0.571], ["Si", 0.5018, 0.5135, 0.5715], ["Si", 0.6734, 0.8379, 0.5687], ["Si", 0.4997, 0.9992, 0.5722], ["Si", 0.6663, 0.3409, 0.5732], ["Si", 0.8357, 0.6714, 0.5709], ["Si", 0.8315, 0.17, 0.5709], ["C", 0.1641, 0.6677, 0.556], ["C", 0.3352, 0.0039, 0.5578], ["C", 0.1679, 0.1729, 0.5576], ["C", 0.3328, 0.5042, 0.5566], ["C", 0.5003, 0.8346, 0.5576], ["C", 0.5011, 0.341, 0.5585], ["C", 0.6713, 0.6711, 0.5565], ["C", 0.8369, 0.0061, 0.5565], ["C", 0.6624, 0.1697, 0.5586], ["C", 0.8321, 0.5032, 0.5577], ["C", 0.0004, 0.8381, 0.5566], ["C", 0.9998, 0.3378, 0.5577], ["Si", 0.1659, 0.6655, 0.5167], ["Si", 0.3349, 0.0016, 0.5174], ["Si", 0.1668, 0.1686, 0.5183], ["Si", 0.3334, 0.5002, 0.5179], ["Si", 0.5005, 0.8337, 0.5181], ["Si", 0.5005, 0.3353, 0.5188], ["Si", 0.6671, 0.6665, 0.5178], ["Si", 0.8343, 0.0016, 0.5177], ["Si", 0.6658, 0.1674, 0.5188], ["Si", 0.832, 0.4995, 0.5183], ["Si", 0.9989, 0.8339, 0.5169], ["Si", 0.9998, 0.3337, 0.5184], ["C", 0.1667, 0.5, 0.5048], ["C", 0.3333, 0.8333, 0.5048], ["C", 0.1667, 1.0, 0.5048], ["C", 0.3333, 0.3333, 0.5048], ["C", 0.5, 0.6667, 0.5048], ["C", 0.5, 0.1667, 0.5048], ["C", 0.6667, 0.5, 0.5048], ["C", 0.8333, 0.8333, 0.5048], ["C", 0.6667, 1.0, 0.5048], ["C", 0.8333, 0.3333, 0.5048], ["C", 0.0, 0.6667, 0.5048], ["C", 0.0, 0.1667, 0.5048], ["Si", 0.1667, 0.5, 0.4654], ["Si", 0.3333, 0.8333, 0.4654], ["Si", 0.1667, 1.0, 0.4654], ["Si", 0.3333, 0.3333, 0.4654], ["Si", 0.5, 0.6667, 0.4654], ["Si", 0.5, 0.1667, 0.4654], ["Si", 0.6667, 0.5, 0.4654], ["Si", 0.8333, 0.8333, 0.4654], ["Si", 0.6667, 1.0, 0.4654], ["Si", 0.8333, 0.3333, 0.4654], ["Si", 0.0, 0.6667, 0.4654], ["Si", 0.0, 0.1667, 0.4654], ["C", 0.1667, 0.6667, 0.4522], ["C", 0.3333, 0.0, 0.4522], ["C", 0.1667, 0.1667, 0.4522], ["C", 0.3333, 0.5, 0.4522], ["C", 0.5, 0.8333, 0.4522], ["C", 0.5, 0.3333, 0.4522], ["C", 0.6667, 0.6667, 0.4522], ["C", 0.8333, 0.0, 0.4522], ["C", 0.6667, 0.1667, 0.4522], ["C", 0.8333, 0.5, 0.4522], ["C", 0.0, 0.8333, 0.4522], ["C", 0.0, 0.3333, 0.4522], ["Si", 0.1667, 0.6667, 0.413], ["Si", 0.3333, 0.0, 0.413], ["Si", 0.1667, 0.1667, 0.413], ["Si", 0.3333, 0.5, 0.413], ["Si", 0.5, 0.8333, 0.413], ["Si", 0.5, 0.3333, 0.413], ["Si", 0.6667, 0.6667, 0.413], ["Si", 0.8333, 0.0, 0.413], ["Si", 0.6667, 0.1667, 0.413], ["Si", 0.8333, 0.5, 0.413], ["Si", 0.0, 0.8333, 0.413], ["Si", 0.0, 0.3333, 0.413], ["C", 1.0, 0.5, 0.4], ["C", 0.1667, 0.8333, 0.4], ["C", 0.0, 0.0, 0.4], ["C", 0.1667, 0.3333, 0.4], ["C", 0.3333, 0.6667, 0.4], ["C", 0.3333, 0.1667, 0.4], ["C", 0.5, 0.5, 0.4], ["C", 0.6667, 0.8333, 0.4], ["C", 0.5, 1.0, 0.4], ["C", 0.6667, 0.3333, 0.4], ["C", 0.8333, 0.6667, 0.4], ["C", 0.8333, 0.1667, 0.4], ["Si", 1.0, 0.5, 0.3606], ["Si", 0.1667, 0.8333, 0.3606], ["Si", 0.0, 0.0, 0.3606], ["Si", 0.1667, 0.3333, 0.3606], ["Si", 0.3333, 0.6667, 0.3606], ["Si", 0.3333, 0.1667, 0.3606], ["Si", 0.5, 0.5, 0.3606], ["Si", 0.6667, 0.8333, 0.3606], ["Si", 0.5, 1.0, 0.3606], ["Si", 0.6667, 0.3333, 0.3606], ["Si", 0.8333, 0.6667, 0.3606], ["Si", 0.8333, 0.1667, 0.3606], ["C", 0.1667, 0.6667, 0.3475], ["C", 0.3333, 0.0, 0.3475], ["C", 0.1667, 0.1667, 0.3475], ["C", 0.3333, 0.5, 0.3475], ["C", 0.5, 0.8333, 0.3475], ["C", 0.5, 0.3333, 0.3475], ["C", 0.6667, 0.6667, 0.3475], ["C", 0.8333, 0.0, 0.3475], ["C", 0.6667, 0.1667, 0.3475], ["C", 0.8333, 0.5, 0.3475], ["C", 0.0, 0.8333, 0.3475], ["C", 0.0, 0.3333, 0.3475], ["H", 0.1667, 0.6667, 0.3252], ["H", 0.3333, 0.0, 0.3252], ["H", 0.1667, 0.1667, 0.3252], ["H", 0.3333, 0.5, 0.3252], ["H", 0.5, 0.8333, 0.3252], ["H", 0.5, 0.3333, 0.3252], ["H", 0.6667, 0.6667, 0.3252], ["H", 0.8333, 0.0, 0.3252], ["H", 0.6667, 0.1667, 0.3252], ["H", 0.8333, 0.5, 0.3252], ["H", 0.0, 0.8333, 0.3252], ["H", 0.0, 0.3333, 0.3252], ["Si", 0.0027, 0.5003, 0.9999], ["Si", 0.1663, 0.8339, 0.0006], ["Si", 0.0043, 0.9984, 0.0017], ["Si", 0.1617, 0.3255, 0.9995], ["Si", 0.3326, 0.6666, 0.9999], ["Si", 0.3423, 0.1725, 0.0008], ["Si", 0.4968, 0.5047, 0.0004], ["Si", 0.6712, 0.837, 0.9989], ["Si", 0.4971, 0.9938, 0.9974], ["Si", 0.6664, 0.3387, 0.9988], ["Si", 0.8293, 0.6659, 0.9995], ["Si", 0.8301, 0.1708, 0.9984], ["C", 0.1675, 0.6678, 0.0132], ["C", 0.3352, 1.0, 0.0127], ["C", 0.1702, 0.1659, 0.0135], ["C", 0.3269, 0.4972, 0.0129], ["C", 0.5015, 0.8324, 0.0123], ["C", 0.5037, 0.3404, 0.0136], ["C", 0.6662, 0.6696, 0.013], ["C", 0.8364, 0.0046, 0.0121], ["C", 0.662, 0.1664, 0.0113], ["C", 0.8349, 0.5008, 0.0125], ["C", 0.998, 0.8301, 0.0137], ["C", 0.9981, 0.332, 0.0127], ["Si", 0.1669, 0.6668, 0.0524], ["Si", 0.3342, 0.9999, 0.0521], ["Si", 0.1675, 0.1669, 0.0525], ["Si", 0.3319, 0.4994, 0.0522], ["Si", 0.5004, 0.8333, 0.0519], ["Si", 0.501, 0.3348, 0.0524], ["Si", 0.6667, 0.6674, 0.0522], ["Si", 0.8336, 0.001, 0.0519], ["Si", 0.6655, 0.1665, 0.0514], ["Si", 0.8334, 0.5, 0.052], ["Si", 0.9994, 0.8324, 0.0526], ["Si", 0.9994, 0.3329, 0.0521], ["C", 0.1667, 0.5, 0.0654], ["C", 0.3333, 0.8333, 0.0654], ["C", 0.1667, 1.0, 0.0654], ["C", 0.3333, 0.3333, 0.0654], ["C", 0.5, 0.6667, 0.0654], ["C", 0.5, 0.1667, 0.0654], ["C", 0.6667, 0.5, 0.0654], ["C", 0.8333, 0.8333, 0.0654], ["C", 0.6667, 1.0, 0.0654], ["C", 0.8333, 0.3333, 0.0654], ["C", 0.0, 0.6667, 0.0654], ["C", 0.0, 0.1667, 0.0654], ["Si", 0.1667, 0.5, 0.1048], ["Si", 0.3333, 0.8333, 0.1048], ["Si", 0.1667, 1.0, 0.1048], ["Si", 0.3333, 0.3333, 0.1048], ["Si", 0.5, 0.6667, 0.1048], ["Si", 0.5, 0.1667, 0.1048], ["Si", 0.6667, 0.5, 0.1048], ["Si", 0.8333, 0.8333, 0.1048], ["Si", 0.6667, 1.0, 0.1048], ["Si", 0.8333, 0.3333, 0.1048], ["Si", 0.0, 0.6667, 0.1048], ["Si", 0.0, 0.1667, 0.1048], ["C", 0.1667, 0.6667, 0.1179], ["C", 0.3333, 0.0, 0.1179], ["C", 0.1667, 0.1667, 0.1179], ["C", 0.3333, 0.5, 0.1179], ["C", 0.5, 0.8333, 0.1179], ["C", 0.5, 0.3333, 0.1179], ["C", 0.6667, 0.6667, 0.1179], ["C", 0.8333, 0.0, 0.1179], ["C", 0.6667, 0.1667, 0.1179], ["C", 0.8333, 0.5, 0.1179], ["C", 0.0, 0.8333, 0.1179], ["C", 0.0, 0.3333, 0.1179], ["Si", 0.1667, 0.6667, 0.1572], ["Si", 0.3333, 0.0, 0.1572], ["Si", 0.1667, 0.1667, 0.1572], ["Si", 0.3333, 0.5, 0.1572], ["Si", 0.5, 0.8333, 0.1572], ["Si", 0.5, 0.3333, 0.1572], ["Si", 0.6667, 0.6667, 0.1572], ["Si", 0.8333, 0.0, 0.1572], ["Si", 0.6667, 0.1667, 0.1572], ["Si", 0.8333, 0.5, 0.1572], ["Si", 0.0, 0.8333, 0.1572], ["Si", 0.0, 0.3333, 0.1572], ["C", 1.0, 0.5, 0.1701], ["C", 0.1667, 0.8333, 0.1701], ["C", 0.0, 0.0, 0.1701], ["C", 0.1667, 0.3333, 0.1701], ["C", 0.3333, 0.6667, 0.1701], ["C", 0.3333, 0.1667, 0.1701], ["C", 0.5, 0.5, 0.1701], ["C", 0.6667, 0.8333, 0.1701], ["C", 0.5, 1.0, 0.1701], ["C", 0.6667, 0.3333, 0.1701], ["C", 0.8333, 0.6667, 0.1701], ["C", 0.8333, 0.1667, 0.1701], ["Si", 1.0, 0.5, 0.2095], ["Si", 0.1667, 0.8333, 0.2095], ["Si", 0.0, 0.0, 0.2095], ["Si", 0.1667, 0.3333, 0.2095], ["Si", 0.3333, 0.6667, 0.2095], ["Si", 0.3333, 0.1667, 0.2095], ["Si", 0.5, 0.5, 0.2095], ["Si", 0.6667, 0.8333, 0.2095], ["Si", 0.5, 1.0, 0.2095], ["Si", 0.6667, 0.3333, 0.2095], ["Si", 0.8333, 0.6667, 0.2095], ["Si", 0.8333, 0.1667, 0.2095], ["C", 0.1667, 0.6667, 0.2226], ["C", 0.3333, 0.0, 0.2226], ["C", 0.1667, 0.1667, 0.2226], ["C", 0.3333, 0.5, 0.2226], ["C", 0.5, 0.8333, 0.2226], ["C", 0.5, 0.3333, 0.2226], ["C", 0.6667, 0.6667, 0.2226], ["C", 0.8333, 0.0, 0.2226], ["C", 0.6667, 0.1667, 0.2226], ["C", 0.8333, 0.5, 0.2226], ["C", 0.0, 0.8333, 0.2226], ["C", 0.0, 0.3333, 0.2226], ["H", 0.1667, 0.6667, 0.2449], ["H", 0.3333, 0.0, 0.2449], ["H", 0.1667, 0.1667, 0.2449], ["H", 0.3333, 0.5, 0.2449], ["H", 0.5, 0.8333, 0.2449], ["H", 0.5, 0.3333, 0.2449], ["H", 0.6667, 0.6667, 0.2449], ["H", 0.8333, 0.0, 0.2449], ["H", 0.6667, 0.1667, 0.2449], ["H", 0.8333, 0.5, 0.2449], ["H", 0.0, 0.8333, 0.2449], ["H", 0.0, 0.3333, 0.2449], ["O", 0.0053, 0.9975, 0.6042], ["O", 0.7849, 0.559, 0.9096], ["O", 0.3931, 0.5744, 0.9132], ["Y", 0.098, 0.4689, 0.757], ["O", 0.8647, 0.3673, 0.7468], ["O", 0.2857, 0.2263, 0.7977], ["Sr", 0.6788, 0.0915, 0.7565], ["O", 0.7056, 0.3909, 0.6837], ["O", 0.0554, 0.3679, 0.8013], ["Y", 0.9876, 0.6607, 0.9406], ["Y", 0.5059, 0.1773, 0.7046], ["Y", 0.2034, 0.787, 0.6963], ["O", 0.7414, 0.6445, 0.6575], ["O", 0.0792, 0.5547, 0.907], ["Y", 0.2161, 0.7963, 0.8765], ["O", 0.7357, 0.9283, 0.7329], ["O", 0.6894, 0.9378, 0.6536], ["O", 0.8223, 0.1749, 0.964], ["O", 0.1554, 0.9524, 0.7146], ["Sr", 0.367, 0.6619, 0.8018], ["O", 0.5342, 0.2516, 0.7502], ["O", 0.685, 0.8403, 0.6022], ["O", 0.5321, 0.6368, 0.8403], ["O", 0.59, 0.8503, 0.7848], ["O", 0.7007, 0.1467, 0.701], ["Y", 0.2005, 0.0295, 0.9415], ["Y", 0.5884, 0.7047, 0.7511], ["O", 0.0741, 0.0889, 0.9101], ["Y", 0.355, 0.562, 0.8684], ["O", 0.4307, 0.2449, 0.9105], ["O", 0.3633, 0.1305, 0.6676], ["O", 0.1349, 0.6618, 0.7841], ["O", 0.3529, 0.6935, 0.6647], ["O", 0.5029, 0.5434, 0.6043], ["Y", 0.7284, 0.4593, 0.7644], ["O", 0.3371, 0.5418, 0.7524], ["Y", 0.1886, 0.1474, 0.6911], ["Y", 0.5783, 0.4525, 0.9363], ["Sr", 0.5161, 0.4115, 0.8231], ["Sr", 0.2038, 0.9657, 0.8035], ["O", 0.109, 0.8452, 0.9102], ["O", 0.4536, 0.8772, 0.892], ["O", 0.004, 0.5219, 0.6042], ["O", 0.5363, 0.673, 0.7061], ["O", 0.363, 0.1836, 0.9673], ["O", 0.0832, 0.7002, 0.6552], ["Y", 0.8889, 0.0463, 0.9416], ["Y", 0.8779, 0.4655, 0.8845], ["O", 0.7782, 0.4617, 0.8081], ["O", 0.1469, 0.2542, 0.7306], ["Y", 0.0084, 0.5434, 0.8189], ["O", 0.6647, 0.3527, 0.9646], ["O", 0.4888, 0.5179, 0.9668], ["O", 0.7551, 0.2271, 0.8879], ["Y", 0.307, 0.5087, 0.7012], ["Y", 0.1585, 0.5326, 0.6382], ["Sr", 0.6671, 0.1692, 0.6382], ["Y", 0.6057, 0.9057, 0.6957], ["O", 0.4303, 0.3674, 0.7073], ["O", 0.675, 0.357, 0.6074], ["O", 0.4868, 0.9795, 0.6064], ["Y", 0.6888, 0.0145, 0.8742], ["O", 0.7712, 0.6531, 0.7378], ["Y", 0.188, 0.4838, 0.9397], ["O", 0.8206, 0.6604, 0.9656], ["Y", 0.4988, 0.7933, 0.6273], ["O", 0.4914, 0.9724, 0.9632], ["O", 0.2585, 0.3323, 0.8538], ["O", 0.4253, 0.9336, 0.7099], ["O", 0.7342, 0.9178, 0.9085], ["O", 0.0263, 0.0047, 0.661], ["Y", 0.6595, 0.5593, 0.6976], ["O", 0.862, 0.0237, 0.847], ["O", 0.5535, 0.5139, 0.7783], ["O", 0.8565, 0.6901, 0.6045], ["Sr", 0.1956, 0.9545, 0.6317], ["O", 0.9954, 0.9824, 0.7942], ["Y", 0.5083, 0.796, 0.9344], ["Sr", 0.9993, 0.1882, 0.6364], ["O", 0.9311, 0.3747, 0.6543], ["O", 0.6859, 0.853, 0.9646], ["Sr", 0.7562, 0.8264, 0.8148], ["O", 0.1447, 0.3049, 0.9654], ["Sr", 0.911, 0.8407, 0.8841], ["Y", 0.3571, 0.329, 0.7554], ["O", 0.0191, 0.5064, 0.9657], ["O", 0.3062, 0.6655, 0.6028], ["Sr", 0.6079, 0.1658, 0.9325], ["O", 0.0159, 0.9927, 0.9674], ["O", 0.2133, 0.3628, 0.6657], ["O", 0.8239, 0.1653, 0.604], ["O", 0.3329, 0.1653, 0.6043], ["Sr", 0.4152, 0.357, 0.6362], ["Y", 0.8559, 0.5381, 0.637], ["Y", 0.2562, 0.1697, 0.8812], ["O", 0.2238, 0.9886, 0.8542], ["Sr", 0.9629, 0.9421, 0.7427], ["O", 0.2344, 0.644, 0.8453], ["Y", 0.8323, 0.8477, 0.6358], ["Y", 0.883, 0.3646, 0.6988], ["O", 0.1594, 0.8351, 0.9665], ["Y", 0.0786, 0.1933, 0.8185], ["O", 0.1751, 0.3573, 0.6054], ["O", 0.9783, 0.6549, 0.8564], ["O", 0.1222, 0.554, 0.7121], ["O", 0.3304, 0.6661, 0.9653]]}, "structure_after_r2scan": {"lattice_angstrom": [[9.228, 5.328, 0.0], [-9.228, 5.328, 0.0], [0.0, 0.0, 48.067]], "sites_fractional": [["Si", 0.9963, 0.4988, 0.57], ["Si", 0.1655, 0.8329, 0.561], ["Si", 0.0023, 0.0028, 0.5703], ["Si", 0.1671, 0.3385, 0.5713], ["Si", 0.3284, 0.6654, 0.5689], ["Si", 0.3327, 0.1714, 0.5713], ["Si", 0.5001, 0.5117, 0.5719], ["Si", 0.6752, 0.8359, 0.5685], ["Si", 0.4997, 0.9943, 0.5725], ["Si", 0.6655, 0.3362, 0.5731], ["Si", 0.8355, 0.6666, 0.5705], ["Si", 0.8331, 0.167, 0.5709], ["C", 0.1634, 0.6654, 0.5557], ["C", 0.3351, 0.0014, 0.5582], ["C", 0.1673, 0.1701, 0.5577], ["C", 0.3321, 0.5021, 0.5567], ["C", 0.501, 0.8318, 0.5576], ["C", 0.5004, 0.339, 0.5592], ["C", 0.6704, 0.6676, 0.5567], ["C", 0.8373, 0.0037, 0.5563], ["C", 0.6628, 0.1664, 0.559], ["C", 0.831, 0.499, 0.5575], ["C", 0.9994, 0.8344, 0.5563], ["C", 0.9994, 0.3346, 0.5573], ["Si", 0.1657, 0.6652, 0.5164], ["Si", 0.3347, 0.0012, 0.5173], ["Si", 0.1666, 0.1683, 0.5183], ["Si", 0.3335, 0.4999, 0.5179], ["Si", 0.5009, 0.8332, 0.518], ["Si", 0.5003, 0.3353, 0.519], ["Si", 0.6669, 0.6656, 0.5179], ["Si", 0.8346, 0.0014, 0.5177], ["Si", 0.6659, 0.1666, 0.5189], ["Si", 0.8316, 0.4986, 0.5182], ["Si", 0.9987, 0.8332, 0.5167], ["Si", 0.9995, 0.333, 0.5182], ["C", 0.1667, 0.5, 0.5048], ["C", 0.3333, 0.8333, 0.5048], ["C", 0.1667, 1.0, 0.5048], ["C", 0.3333, 0.3333, 0.5048], ["C", 0.5, 0.6667, 0.5048], ["C", 0.5, 0.1667, 0.5048], ["C", 0.6667, 0.5, 0.5048], ["C", 0.8333, 0.8333, 0.5048], ["C", 0.6667, 1.0, 0.5048], ["C", 0.8333, 0.3333, 0.5048], ["C", 0.0, 0.6667, 0.5048], ["C", 0.0, 0.1667, 0.5048], ["Si", 0.1667, 0.5, 0.4654], ["Si", 0.3333, 0.8333, 0.4654], ["Si", 0.1667, 1.0, 0.4654], ["Si", 0.3333, 0.3333, 0.4654], ["Si", 0.5, 0.6667, 0.4654], ["Si", 0.5, 0.1667, 0.4654], ["Si", 0.6667, 0.5, 0.4654], ["Si", 0.8333, 0.8333, 0.4654], ["Si", 0.6667, 1.0, 0.4654], ["Si", 0.8333, 0.3333, 0.4654], ["Si", 0.0, 0.6667, 0.4654], ["Si", 0.0, 0.1667, 0.4654], ["C", 0.1667, 0.6667, 0.4522], ["C", 0.3333, 0.0, 0.4522], ["C", 0.1667, 0.1667, 0.4522], ["C", 0.3333, 0.5, 0.4522], ["C", 0.5, 0.8333, 0.4522], ["C", 0.5, 0.3333, 0.4522], ["C", 0.6667, 0.6667, 0.4522], ["C", 0.8333, 0.0, 0.4522], ["C", 0.6667, 0.1667, 0.4522], ["C", 0.8333, 0.5, 0.4522], ["C", 0.0, 0.8333, 0.4522], ["C", 0.0, 0.3333, 0.4522], ["Si", 0.1667, 0.6667, 0.413], ["Si", 0.3333, 0.0, 0.413], ["Si", 0.1667, 0.1667, 0.413], ["Si", 0.3333, 0.5, 0.413], ["Si", 0.5, 0.8333, 0.413], ["Si", 0.5, 0.3333, 0.413], ["Si", 0.6667, 0.6667, 0.413], ["Si", 0.8333, 0.0, 0.413], ["Si", 0.6667, 0.1667, 0.413], ["Si", 0.8333, 0.5, 0.413], ["Si", 0.0, 0.8333, 0.413], ["Si", 0.0, 0.3333, 0.413], ["C", 1.0, 0.5, 0.4], ["C", 0.1667, 0.8333, 0.4], ["C", 0.0, 0.0, 0.4], ["C", 0.1667, 0.3333, 0.4], ["C", 0.3333, 0.6667, 0.4], ["C", 0.3333, 0.1667, 0.4], ["C", 0.5, 0.5, 0.4], ["C", 0.6667, 0.8333, 0.4], ["C", 0.5, 1.0, 0.4], ["C", 0.6667, 0.3333, 0.4], ["C", 0.8333, 0.6667, 0.4], ["C", 0.8333, 0.1667, 0.4], ["Si", 1.0, 0.5, 0.3606], ["Si", 0.1667, 0.8333, 0.3606], ["Si", 0.0, 0.0, 0.3606], ["Si", 0.1667, 0.3333, 0.3606], ["Si", 0.3333, 0.6667, 0.3606], ["Si", 0.3333, 0.1667, 0.3606], ["Si", 0.5, 0.5, 0.3606], ["Si", 0.6667, 0.8333, 0.3606], ["Si", 0.5, 1.0, 0.3606], ["Si", 0.6667, 0.3333, 0.3606], ["Si", 0.8333, 0.6667, 0.3606], ["Si", 0.8333, 0.1667, 0.3606], ["C", 0.1667, 0.6667, 0.3475], ["C", 0.3333, 0.0, 0.3475], ["C", 0.1667, 0.1667, 0.3475], ["C", 0.3333, 0.5, 0.3475], ["C", 0.5, 0.8333, 0.3475], ["C", 0.5, 0.3333, 0.3475], ["C", 0.6667, 0.6667, 0.3475], ["C", 0.8333, 0.0, 0.3475], ["C", 0.6667, 0.1667, 0.3475], ["C", 0.8333, 0.5, 0.3475], ["C", 0.0, 0.8333, 0.3475], ["C", 0.0, 0.3333, 0.3475], ["H", 0.1667, 0.6667, 0.3252], ["H", 0.3333, 0.0, 0.3252], ["H", 0.1667, 0.1667, 0.3252], ["H", 0.3333, 0.5, 0.3252], ["H", 0.5, 0.8333, 0.3252], ["H", 0.5, 0.3333, 0.3252], ["H", 0.6667, 0.6667, 0.3252], ["H", 0.8333, 0.0, 0.3252], ["H", 0.6667, 0.1667, 0.3252], ["H", 0.8333, 0.5, 0.3252], ["H", 0.0, 0.8333, 0.3252], ["H", 0.0, 0.3333, 0.3252], ["Si", 0.0008, 0.4973, 0.0006], ["Si", 0.1629, 0.8286, 0.0005], ["Si", 0.0063, 0.9978, 0.002], ["Si", 0.1628, 0.3252, 0.0004], ["Si", 0.3307, 0.6635, 0.9999], ["Si", 0.3389, 0.1732, 0.0004], ["Si", 0.5007, 0.5071, 0.0002], ["Si", 0.6707, 0.8356, 0.0003], ["Si", 0.4945, 0.992, 0.9977], ["Si", 0.6654, 0.3364, 0.9989], ["Si", 0.8314, 0.668, 0.0001], ["Si", 0.8322, 0.168, 0.9987], ["C", 0.1667, 0.6651, 0.0133], ["C", 0.3323, 0.9994, 0.0119], ["C", 0.1699, 0.1657, 0.0141], ["C", 0.3295, 0.4969, 0.0129], ["C", 0.4996, 0.8306, 0.0124], ["C", 0.5027, 0.3393, 0.0131], ["C", 0.6673, 0.6691, 0.0136], ["C", 0.8375, 0.0031, 0.0125], ["C", 0.6629, 0.1648, 0.011], ["C", 0.8338, 0.4998, 0.0124], ["C", 0.999, 0.83, 0.0142], ["C", 0.9982, 0.3305, 0.0131], ["Si", 0.1668, 0.6664, 0.0524], ["Si", 0.3332, 0.9999, 0.0518], ["Si", 0.1675, 0.1667, 0.0528], ["Si", 0.3324, 0.4993, 0.0522], ["Si", 0.4997, 0.8327, 0.052], ["Si", 0.5007, 0.3346, 0.0523], ["Si", 0.6667, 0.6671, 0.0525], ["Si", 0.8341, 0.0008, 0.0522], ["Si", 0.6657, 0.1662, 0.0514], ["Si", 0.8332, 0.4998, 0.052], ["Si", 0.9997, 0.8324, 0.0528], ["Si", 0.9993, 0.3325, 0.0523], ["C", 0.1667, 0.5, 0.0654], ["C", 0.3333, 0.8333, 0.0654], ["C", 0.1667, 1.0, 0.0654], ["C", 0.3333, 0.3333, 0.0654], ["C", 0.5, 0.6667, 0.0654], ["C", 0.5, 0.1667, 0.0654], ["C", 0.6667, 0.5, 0.0654], ["C", 0.8333, 0.8333, 0.0654], ["C", 0.6667, 1.0, 0.0654], ["C", 0.8333, 0.3333, 0.0654], ["C", 0.0, 0.6667, 0.0654], ["C", 0.0, 0.1667, 0.0654], ["Si", 0.1667, 0.5, 0.1048], ["Si", 0.3333, 0.8333, 0.1048], ["Si", 0.1667, 1.0, 0.1048], ["Si", 0.3333, 0.3333, 0.1048], ["Si", 0.5, 0.6667, 0.1048], ["Si", 0.5, 0.1667, 0.1048], ["Si", 0.6667, 0.5, 0.1048], ["Si", 0.8333, 0.8333, 0.1048], ["Si", 0.6667, 1.0, 0.1048], ["Si", 0.8333, 0.3333, 0.1048], ["Si", 0.0, 0.6667, 0.1048], ["Si", 0.0, 0.1667, 0.1048], ["C", 0.1667, 0.6667, 0.1179], ["C", 0.3333, 0.0, 0.1179], ["C", 0.1667, 0.1667, 0.1179], ["C", 0.3333, 0.5, 0.1179], ["C", 0.5, 0.8333, 0.1179], ["C", 0.5, 0.3333, 0.1179], ["C", 0.6667, 0.6667, 0.1179], ["C", 0.8333, 0.0, 0.1179], ["C", 0.6667, 0.1667, 0.1179], ["C", 0.8333, 0.5, 0.1179], ["C", 0.0, 0.8333, 0.1179], ["C", 0.0, 0.3333, 0.1179], ["Si", 0.1667, 0.6667, 0.1572], ["Si", 0.3333, 0.0, 0.1572], ["Si", 0.1667, 0.1667, 0.1572], ["Si", 0.3333, 0.5, 0.1572], ["Si", 0.5, 0.8333, 0.1572], ["Si", 0.5, 0.3333, 0.1572], ["Si", 0.6667, 0.6667, 0.1572], ["Si", 0.8333, 0.0, 0.1572], ["Si", 0.6667, 0.1667, 0.1572], ["Si", 0.8333, 0.5, 0.1572], ["Si", 0.0, 0.8333, 0.1572], ["Si", 0.0, 0.3333, 0.1572], ["C", 1.0, 0.5, 0.1701], ["C", 0.1667, 0.8333, 0.1701], ["C", 0.0, 0.0, 0.1701], ["C", 0.1667, 0.3333, 0.1701], ["C", 0.3333, 0.6667, 0.1701], ["C", 0.3333, 0.1667, 0.1701], ["C", 0.5, 0.5, 0.1701], ["C", 0.6667, 0.8333, 0.1701], ["C", 0.5, 1.0, 0.1701], ["C", 0.6667, 0.3333, 0.1701], ["C", 0.8333, 0.6667, 0.1701], ["C", 0.8333, 0.1667, 0.1701], ["Si", 1.0, 0.5, 0.2095], ["Si", 0.1667, 0.8333, 0.2095], ["Si", 0.0, 0.0, 0.2095], ["Si", 0.1667, 0.3333, 0.2095], ["Si", 0.3333, 0.6667, 0.2095], ["Si", 0.3333, 0.1667, 0.2095], ["Si", 0.5, 0.5, 0.2095], ["Si", 0.6667, 0.8333, 0.2095], ["Si", 0.5, 1.0, 0.2095], ["Si", 0.6667, 0.3333, 0.2095], ["Si", 0.8333, 0.6667, 0.2095], ["Si", 0.8333, 0.1667, 0.2095], ["C", 0.1667, 0.6667, 0.2226], ["C", 0.3333, 0.0, 0.2226], ["C", 0.1667, 0.1667, 0.2226], ["C", 0.3333, 0.5, 0.2226], ["C", 0.5, 0.8333, 0.2226], ["C", 0.5, 0.3333, 0.2226], ["C", 0.6667, 0.6667, 0.2226], ["C", 0.8333, 0.0, 0.2226], ["C", 0.6667, 0.1667, 0.2226], ["C", 0.8333, 0.5, 0.2226], ["C", 0.0, 0.8333, 0.2226], ["C", 0.0, 0.3333, 0.2226], ["H", 0.1667, 0.6667, 0.2449], ["H", 0.3333, 0.0, 0.2449], ["H", 0.1667, 0.1667, 0.2449], ["H", 0.3333, 0.5, 0.2449], ["H", 0.5, 0.8333, 0.2449], ["H", 0.5, 0.3333, 0.2449], ["H", 0.6667, 0.6667, 0.2449], ["H", 0.8333, 0.0, 0.2449], ["H", 0.6667, 0.1667, 0.2449], ["H", 0.8333, 0.5, 0.2449], ["H", 0.0, 0.8333, 0.2449], ["H", 0.0, 0.3333, 0.2449], ["O", 0.006, 0.9874, 0.6038], ["O", 0.75, 0.5032, 0.9108], ["O", 0.3812, 0.5088, 0.915], ["Y", 0.1056, 0.4663, 0.7566], ["O", 0.8743, 0.3516, 0.7466], ["O", 0.2939, 0.1925, 0.7956], ["Sr", 0.6978, 0.0756, 0.7564], ["O", 0.7079, 0.3658, 0.6835], ["O", 0.0719, 0.3458, 0.7984], ["Y", 0.9646, 0.6344, 0.9408], ["Y", 0.5139, 0.1517, 0.704], ["Y", 0.2118, 0.7658, 0.6938], ["O", 0.7378, 0.6219, 0.6569], ["O", 0.0579, 0.5202, 0.9066], ["Y", 0.1916, 0.7411, 0.8768], ["O", 0.7425, 0.9027, 0.7343], ["O", 0.691, 0.9186, 0.6535], ["O", 0.8295, 0.1664, 0.964], ["O", 0.1618, 0.9196, 0.7129], ["Sr", 0.364, 0.6126, 0.8032], ["O", 0.541, 0.2236, 0.7492], ["O", 0.6918, 0.8377, 0.602], ["O", 0.5209, 0.5895, 0.8408], ["O", 0.582, 0.8113, 0.7857], ["O", 0.7141, 0.127, 0.7034], ["Y", 0.2012, 0.0057, 0.9413], ["Y", 0.59, 0.6776, 0.7511], ["O", 0.0548, 0.0485, 0.91], ["Y", 0.3499, 0.5254, 0.8701], ["O", 0.39, 0.1755, 0.9103], ["O", 0.3741, 0.1061, 0.6666], ["O", 0.132, 0.6404, 0.786], ["O", 0.3522, 0.6595, 0.6636], ["O", 0.4979, 0.5427, 0.6052], ["Y", 0.7269, 0.4294, 0.7642], ["O", 0.3336, 0.5073, 0.7504], ["Y", 0.1964, 0.1212, 0.6898], ["Y", 0.5108, 0.3856, 0.9372], ["Sr", 0.5126, 0.3693, 0.823], ["Sr", 0.1976, 0.9141, 0.8023], ["O", 0.0958, 0.8138, 0.9092], ["O", 0.4271, 0.7887, 0.8897], ["O", 0.0031, 0.5128, 0.6035], ["O", 0.543, 0.6523, 0.7057], ["O", 0.3519, 0.1911, 0.9663], ["O", 0.0872, 0.6833, 0.6539], ["Y", 0.8814, 0.0211, 0.9422], ["Y", 0.8517, 0.4204, 0.8853], ["O", 0.7717, 0.4145, 0.8077], ["O", 0.1475, 0.188, 0.7316], ["Y", 0.0038, 0.5013, 0.8195], ["O", 0.6574, 0.3449, 0.9647], ["O", 0.5034, 0.5296, 0.9663], ["O", 0.7363, 0.18, 0.8874], ["Y", 0.3141, 0.4918, 0.6989], ["Y", 0.1581, 0.5161, 0.6356], ["Sr", 0.6684, 0.1507, 0.6372], ["Y", 0.6201, 0.887, 0.696], ["O", 0.4375, 0.3457, 0.7072], ["O", 0.672, 0.3472, 0.6078], ["O", 0.4858, 0.9689, 0.6066], ["Y", 0.6592, 0.9575, 0.8756], ["O", 0.7699, 0.6226, 0.7379], ["Y", 0.172, 0.4674, 0.9403], ["O", 0.8305, 0.6735, 0.9664], ["Y", 0.5009, 0.7678, 0.6263], ["O", 0.482, 0.9699, 0.9638], ["O", 0.2513, 0.2858, 0.8524], ["O", 0.4357, 0.909, 0.7073], ["O", 0.7174, 0.8763, 0.9107], ["O", 0.0287, 0.9812, 0.6606], ["Y", 0.6634, 0.5359, 0.6974], ["O", 0.8209, 0.9407, 0.8519], ["O", 0.5541, 0.4869, 0.7789], ["O", 0.8573, 0.6788, 0.6043], ["Sr", 0.2072, 0.9411, 0.6296], ["O", 0.9959, 0.9505, 0.7952], ["Y", 0.5099, 0.736, 0.9364], ["Sr", 0.0075, 0.1718, 0.6359], ["O", 0.9363, 0.3583, 0.654], ["O", 0.6841, 0.8481, 0.9661], ["Sr", 0.7512, 0.7823, 0.8148], ["O", 0.1483, 0.3044, 0.9666], ["Sr", 0.877, 0.797, 0.8864], ["Y", 0.3597, 0.299, 0.7533], ["O", 0.0113, 0.4954, 0.9663], ["O", 0.3045, 0.6658, 0.6025], ["Sr", 0.6298, 0.1558, 0.9356], ["O", 0.0246, 0.994, 0.968], ["O", 0.2197, 0.3294, 0.6665], ["O", 0.8316, 0.1615, 0.6041], ["O", 0.3308, 0.1618, 0.6047], ["Sr", 0.4407, 0.3502, 0.6363], ["Y", 0.8591, 0.5232, 0.636], ["Y", 0.2267, 0.1081, 0.8794], ["O", 0.2203, 0.9385, 0.852], ["Sr", 0.9754, 0.9212, 0.7422], ["O", 0.216, 0.5869, 0.8455], ["Y", 0.8356, 0.8308, 0.6351], ["Y", 0.8892, 0.346, 0.6982], ["O", 0.1481, 0.8149, 0.9664], ["Y", 0.102, 0.1716, 0.8143], ["O", 0.1712, 0.3528, 0.605], ["O", 0.9608, 0.6027, 0.8562], ["O", 0.1279, 0.5338, 0.7112], ["O", 0.3237, 0.6532, 0.9651]]}, "definitions": "The barrier for holes is the channel's valence edge less the insulator's, and that for electrons is the insulator's conduction edge less the channel's. By our own rule, the glass's valence edge passes over one filled level for every 20 anions, which in oxides usually puts it 0.2 to 0.7 eV under the highest, and with nitrogen can put it further. Its conduction edge passes over up to as many empty levels that are spread over fewer than ten atoms.", "run_times": ["r²SCAN and HSE06 on the channel's crystal (8 atoms): 8 s on 16 vCPUs (Intel Xeon).", "melt, quench and vibrations of the glass with PET-MAD, 6 runs (101 atoms): 2,363 to 3,747 s each on 4 vCPUs (AMD EPYC).", "r²SCAN relaxation of the glass in the DFT code, 6 runs (101 atoms): 216 to 734 s each on 16 vCPUs (Intel Xeon).", "levels of the glass in the DFT code, once with HSE06 and twice with dielectric-dependent PBE0, 6 runs (101 atoms): 351 to 539 s each on 16 vCPUs (Intel Xeon).", "melt and quench of the insulator on the channel with PET-MAD, 10 runs (274 atoms): 1,150 to 2,114 s each on 16 vCPUs (AMD EPYC, Intel Xeon).", "r²SCAN relaxation of the stack in the DFT code, 10 runs (370 atoms): 335 to 698 s each on 16 vCPUs (Intel Xeon)."]}